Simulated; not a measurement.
{"formula": "Sc4Co2In5", "space_group": "P2/m", "property": "magnetic ground state among collinear orders", "method": {"name": "r²SCAN", "program": "dft", "known_error": "On metals of V to Ni other than oxides and halides in our tests, it told rightly whether a magnet has a net moment or is an antiferromagnet in 82 of 96, made strong magnets' net moments 14% too large on average, and gave moments to 13 of 22 that have no magnetic order. Its competing phases and elements may have used any of our builds. Put on one zero, their energies agreed within 0.13 meV per atom in nine of ten, but about one magnetic run in fifty ended in another state."}, "notes": ["The moments are spins alone, and a site's is that within a sphere whose radius is about 0.4 of its atom's shortest bond.", "A label such as Sc1 counts that element's sites, in the structure's order.", "The polarisation is averaged over about 0.1 eV.", "Moments that are too large can reverse the polarisation's sign, as they do in iron.", "In our tests r²SCAN made most magnetic metals' net moments too large, a few by over half. A weak moment can be several times too large, and even a large one may not be real."], "caution": "Some of these results are doubtful; see the notes after them.", "structure": {"cell": {"a": 7.456, "b": 3.318, "c": 9.117, "beta": 95.31}, "sites": [["Sc", "2m", 0.2912, 0, 0.5641], ["Sc", "2m", 0.316, 0, 0.1621], ["Co", "2n", 0.4298, 0.5, 0.3744], ["In", "1b", 0, 0.5, 0], ["In", "2n", 0.0458, 0.5, 0.3329], ["In", "2n", 0.3459, 0.5, 0.8587]], "relaxed_in": "r²SCAN", "starting_structure": "a calculated one, made by putting other elements into a structure from the Materials Project or the Crystallography Open Database and relaxing it with the learned potential PET-OMat"}, "values": {"magnetic_order": "ferromagnetic", "kind_of_order_is_decided_in_this_method": true, "net_moment_μB_per_formula_unit": 0.99, "magnetisation_T": 0.051, "site_moments_μB": {"Sc1": -0.21, "Sc2": -0.16, "Co": 1.28}, "spin_polarisation_at_fermi_level_percent": 3, "list_of_orders": [{"order": "parallel spins", "energy_meV_per_magnetic_atom": 0}, {"order": "spins opposed in none of the Co–Co pairs at 2.43 Å, none at 3.32 Å, all at 7.00 Å and all at 7.46 Å", "energy_meV_per_magnetic_atom": 4.8}, {"order": "spins opposed in none of the Co–Co pairs at 2.43 Å, none at 3.32 Å, half at 7.00 Å and none at 7.46 Å", "energy_meV_per_magnetic_atom": 6.0}, {"order": "spins opposed in none of the Co–Co pairs at 2.43 Å, none at 3.32 Å, half at 7.00 Å and all at 7.46 Å", "energy_meV_per_magnetic_atom": 7.8}, {"order": "spins opposed in all of the Co–Co pairs at 2.43 Å, none at 3.32 Å, none at 7.00 Å and all at 7.46 Å", "energy_meV_per_magnetic_atom": 137}]}, "ground_state": {"method": "r²SCAN", "program": "dft", "energy_above_hull_meV_per_atom": 0}, "notes_on_the_results": {"notes": ["By their coarse meshes of k-points, the list's energies can be several meV off.", "This is the lowest state found from 18 collinear starts. The list's distances and energies, per Co, are from rougher runs with fewer k-points, on the structure relaxed from parallel spins. With the two compared states relaxed and with the full k-points, the best other state lies 4.9 meV per Co higher. The list leaves out further states, from +70 up."]}}